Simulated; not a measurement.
{"formula": "CaGa2Se4", "space_group": "Fddd", "property": "effective masses", "method": {"name": "r²SCAN without spin–orbit coupling or phonons, as the bare bands' conductivity masses, averaged over each edge's carriers at 300 K", "program": "The DFT code and BoltzTraP2 26.3.1", "known_error": "In our tests against HSE06 with spin–orbit coupling, r²SCAN's mean masses were 8% off for the electrons of 12 semiconductors and 13% off for the holes of nine, which were mostly too light."}, "notes": ["A carrier's mass is the harmonic mean over directions.", "The distance to the next band is the least at one k-point, among the states within 0.1 eV of the edge.", "Coordinates of k are in the reciprocal axes of the conventional cell.", "The remaining notes are on the crystal's structure and ground state.", "The gap in r²SCAN is typically 20 to 30% too narrow, by our tests."], "structure": {"origin_choice": 2, "cell": {"a": 12.737, "b": 21.107, "c": 21.213}, "sites": [["Ca", "8a", 0.125, 0.125, 0.125], ["Ca", "8b", 0.125, 0.125, 0.625], ["Ca", "16g", 0.125, 0.125, 0.3729], ["Ga", "32h", 0.0848, 0.3044, 0.2497], ["Ga", "32h", 0.1237, 0.2612, 0.7506], ["Se", "32h", 0.0021, 0.0932, 0.2486], ["Se", "32h", 0.016, 0.083, 0.7514], ["Se", "32h", -0.0016, 0.2502, 0.1631], ["Se", "32h", 0.0016, 0.2501, 0.6636]], "relaxed_in": "r²SCAN", "starting_structure": "a measured one from the Crystallography Open Database"}, "values": {"electron_mass_mₑ": 0.61, "electron_masses_by_direction_mₑ": {"along c": 0.41, "along a": 0.53, "along b": 1.7}, "electron_density_of_states_mass_mₑ": 1.0, "effective_density_of_conduction_states_at_300_K_per_cm3": 2.5e+19, "conduction_bottom_at": "near k = (0, 0.33, 0)", "distance_to_the_next_conduction_band_eV": 0.17, "hole_mass_mₑ": 0.85, "hole_masses_by_direction_mₑ": {"along c": 0.55, "along a": 0.98, "along b": 1.4}, "hole_density_of_states_mass_mₑ": 1.6, "effective_density_of_valence_states_at_300_K_per_cm3": 5.2e+19, "valence_top_at": "near k = (0, 0.82, 0)", "distance_to_the_next_valence_band_eV": 0.0}, "ground_state": {"method": "r²SCAN", "program": "dft", "energy_above_hull_meV_per_atom": 0, "magnetic_order": "none"}, "notes_on_the_results": {"notes": ["The remaining notes are on the crystal's structure and ground state.", "An estimate puts this formula's other structure higher. It rests on a stored DFT result in the DFT code's r²SCAN+rVV10, shifted by a fit to the scale of the DFT code's r²SCAN. Only the shift depends on a structure that a learned potential relaxed."]}, "run_times": {"this_property": ["r²SCAN single point with band energies, 7 runs (56 atoms, 2×2×2 k-mesh): from 20 s (bands at 2 k-points) to 10 min (bands at 320 k-points) on 16 vCPUs (AMD EPYC), summing to 37 min.", "BoltzTraP2, band interpolation and Boltzmann transport (56 atoms, 13 bands, 571 irreducible k-points): 6 s on 4 vCPUs (AMD EPYC).", "Together these used 10 vCPU-hours."]}}